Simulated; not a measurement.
{"formula": "PrNiIn", "space_group": "P-62m", "property": "Raman spectrum", "method": {"name": "harmonic modes at Γ, from force constants by perturbation theory in r²SCAN", "program": "Our DFT code, with our own scripts for the modes and their symmetries", "known_error": "In our tests on 8 metals, half of 23 measured Raman lines were met within 2.1%, but three were 13 to 15% off."}, "notes": ["The lines' areas aren't calculated.", "The k-points can move a metal's low modes far: in our tests a denser mesh raised one by half in one metal, and made a large imaginary one real in another.", "Our tests of these vibrations against measurement had no crystal with a partly filled 4f shell in the core.", "The remaining notes are on the crystal's structure and ground state.", "Pr is calculated as trivalent, with its 4f electrons held in the core, so their moment and levels are left out. Its PAW file is pslibrary's, regenerated with an added f projector that was set by agreement with VASP."], "caution": "Some of these results are doubtful; see the notes after them.", "values": {"lines_allowed_by_symmetry": 10, "strongest_line_cm-1": null, "strongest_line_percent_of_area": null, "strongest_line_efficiency_1e-9_per_cm_per_sr": null, "total_efficiency_1e-9_per_cm_per_sr": null, "lines": [{"frequency_cm-1": 81, "symmetry": "E′", "kinetic_energy_and_motion": "Pr 61%, In 23%, Ni 17%"}, {"frequency_cm-1": 83, "symmetry": "E″", "kinetic_energy_and_motion": "Pr 93%"}, {"frequency_cm-1": 85, "symmetry": "A1′", "kinetic_energy_and_motion": "Pr 73%, In 27%"}, {"frequency_cm-1": 98, "symmetry": "E′", "kinetic_energy_and_motion": "In 46%, Ni 33%, Pr 21%"}, {"frequency_cm-1": 112, "symmetry": "E′", "kinetic_energy_and_motion": "Ni 78%"}, {"frequency_cm-1": 112, "symmetry": "E″", "kinetic_energy_and_motion": "In 93%"}, {"frequency_cm-1": 117, "symmetry": "E′", "kinetic_energy_and_motion": "Ni 96%"}, {"frequency_cm-1": 139, "symmetry": "E′", "kinetic_energy_and_motion": "In 42%, Pr 30%, Ni 28%"}, {"frequency_cm-1": 147, "symmetry": "E′", "kinetic_energy_and_motion": "In 44%, Ni 29%, Pr 27%"}, {"frequency_cm-1": 151, "symmetry": "A1′", "kinetic_energy_and_motion": "In 73%, Pr 27%"}], "optical_modes_by_where_symmetry_allows_them": {"Raman": "2A1′ + 2E″", "infrared": "3A2″", "Raman and infrared": "6E′", "neither Raman nor infrared": "A1″ + 2A2′"}}, "structure": {"cell": {"a": 7.532, "c": 3.99}, "sites": [["Pr", "3f", 0.4154, 0, 0], ["Ni", "1a", 0, 0, 0], ["Ni", "2d", "1/3", "2/3", 0.5], ["In", "3g", 0.7562, 0, 0.5]], "relaxed_in": "r²SCAN", "starting_structure": "a calculated one from the Materials Project"}, "ground_state": {"method": "r²SCAN", "program": "our DFT code", "energy_above_hull_meV_per_atom": 7, "magnetic_order_without_4f_moments": "none"}, "notes_on_the_results": {"notes": ["In r²SCAN the crystal has no gap, so any laser would be in resonance.", "A separate calculation of its harmonic spectrum, by frozen waves, found no imaginary mode at its own wavevectors.", "The remaining notes are on the crystal's structure and ground state.", "Learned potentials relaxed some other structures of this formula and put them higher, and DFT didn't calculate them, so one may still be lower."]}, "run_times": {"this_property": ["Our DFT code, r²SCAN DFPT Γ-point phonons with their ground state (9 atoms, 637 k-points): 36 min on 16 vCPUs (Intel Xeon)."]}}